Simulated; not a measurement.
{"formula": "Ba3IrZn2", "space_group": "Pnma", "property": "plasma frequency and Fermi velocity", "method": {"name": "r²SCAN", "program": "The DFT code and BoltzTraP2 26.3.1", "known_error": "In our tests on 28 metals, its plasma frequencies missed the measured ones by 13% in the median and were mostly too high, most of all in the magnets Fe and FeSn, at 1.7 and 2.6 times the measured."}, "notes": ["BoltzTraP2 interpolated the bands from 336 irreducible k-points. The sums over the Fermi surface are at 300 K, without spin–orbit coupling. The plasma frequency is Drude's, unscreened. All electrons are taken to have one mean free path λ, which isn't calculated. Correlations that make electrons heavier are left out."], "values": {"plasma_frequency_eV": 1.69, "rms_fermi_velocity_1e5_m_per_s": 2.17, "resistivity_times_mean_free_path_1e-16_ohm_m2": 41.2, "lowest_plasma_frequency_eV": 1.41, "highest_plasma_frequency_eV": 2.11, "resistivity_times_mean_free_path_along_best_axis_1e-16_ohm_m2": 29.2, "resistivity_times_mean_free_path_along_worst_axis_1e-16_ohm_m2": 52.3}, "structure": {"cell": {"a": 13.489, "b": 4.482, "c": 13.566}, "sites": [["Ba", "4c", 0.0685, 0.25, 0.1295], ["Ba", "4c", 0.214, 0.25, 0.7997], ["Ba", "4c", 0.3908, 0.25, 0.0564], ["Ir", "4c", 0.1308, 0.25, 0.3702], ["Zn", "4c", 0.2813, 0.25, 0.4843], ["Zn", "4c", 0.4501, 0.25, 0.8219]], "relaxed_in": "r²SCAN", "starting_structure": "a calculated one from the Alexandria database"}, "ground_state": {"method": "r²SCAN", "program": "dft", "energy_above_hull_meV_per_atom": 31, "magnetic_order": "none"}, "notes_on_the_results": {"notes": ["The plasma frequency is 2.11 eV along b, 1.46 along a and 1.41 along c, with a root mean square of 1.69. On their own k-mesh, these sums have 0.80 states per eV and atom at the Fermi level.", "The resistivity times λ is 29.2 × 10⁻¹⁶ Ω m² along b, 51.2 along a and 52.3 along c, with a harmonic mean of 41.2."]}, "run_times": {"this_property": ["r²SCAN single point with band energies, 7 runs (24 atoms, 48 k-points): from 15 s (bands at 28 k-points) to 4.9 min (bands at 320 k-points) on 16 vCPUs, summing to 14 min.", "BoltzTraP2, band interpolation and Boltzmann transport, 4 runs (24 atoms, 16 bands): from 3 s (28 irreducible k-points) to 4 s (336 irreducible k-points) on 4 vCPUs (AMD EPYC), summing to 13 s.", "Together these used 3.7 vCPU-hours."]}}